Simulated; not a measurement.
{"formula": "Ta3WRu", "space_group": "Cmcm", "property": "electric field gradients and quadrupole couplings", "method": {"name": "r²SCAN", "program": "dft", "known_error": "In our tests on 74 crystals, 83 quadrupole couplings of various elements lay typically 10% from the measured ones, and within 25% four times in five, though small ones can be far off."}, "notes": ["The gradients are for atoms at rest. Vzz is the tensor's principal value of largest size. A coupling is the size of eQVzz/h, for the isotope's tabulated quadrupole moment Q (Stone, IAEA, INDC(NDS)-0833, 2021). A site's number counts its element's sites in the structure's order.", "Spin–orbit coupling is left out, which can move the gradients at and beside Ta and W. In our tests it moved some heavy elements' by next to nothing, and Bi's in Bi₂Se₃ by over half.", "We haven't compared a gradient at W with measurement, so the known error doesn't cover it."], "caution": "Some of these results are doubtful; see the notes after them.", "structure": {"cell": {"a": 4.52, "b": 16.231, "c": 4.519}, "sites": [["Ta", "4c", 0, 0.055, 0.25], ["Ta", "4c", 0, 0.2503, 0.25], ["Ta", "4c", 0, 0.4461, 0.25], ["W", "4c", 0, 0.6515, 0.25], ["Ru", "4c", 0, 0.8491, 0.25]], "relaxed_in": "r²SCAN", "starting_structure": "a calculated one from the Alexandria database"}, "values": {"sites": {"Ta1": {"Vzz_1e21_V_per_m2": 8.87, "asymmetry": 0.14, "isotope": "181Ta", "quadrupole_coupling_size_MHz": 680, "highest_NQR_line_MHz": 145}, "Ta2": {"Vzz_1e21_V_per_m2": -1.43, "asymmetry": 0.08, "isotope": "181Ta", "quadrupole_coupling_size_MHz": 110, "highest_NQR_line_MHz": 23.5}, "Ta3": {"Vzz_1e21_V_per_m2": -1.9, "asymmetry": 0.49, "isotope": "181Ta", "quadrupole_coupling_size_MHz": 146, "highest_NQR_line_MHz": 30.4}, "W": {"Vzz_1e21_V_per_m2": -6.71, "asymmetry": 0.27}, "Ru": {"Vzz_1e21_V_per_m2": 1.78, "asymmetry": 0.7, "Vzz_axis": "along b", "isotope": "101Ru", "quadrupole_coupling_size_MHz": 19.8, "highest_NQR_line_MHz": 5.5}}}, "ground_state": {"method": "r²SCAN", "program": "dft", "energy_above_hull_meV_per_atom": 0, "magnetic_order": "none"}, "notes_on_the_results": {"notes": ["At Ru, a coarser mesh of k-points changes the gradient by 5%.", "By Löwdin's projections, Ru's d orbitals hold 7.24 electrons, and dxy + dx²−y² − (dxz + dyz)/2 − dz² is +0.03, with z along the axis of Vzz. These counts move charge from anions to cations, so they compare only between sites with like neighbours, and to about 0.03 electron. A positive imbalance makes Vzz more positive, but uneven p orbitals, which aren't counted, often outweigh it.", "At Ta1, Ta2, Ta3 and W, a coarser mesh of k-points may change the gradient by up to a quarter, or by 0.04 × 10²¹ V/m² where it is small."]}, "run_times": {"this_property": ["r²SCAN single point with electric field gradients, 2 runs (10 atoms): 17 s (1,188 k-points) and 24 s (2,250 k-points) on 16 vCPUs (AMD EPYC).", "r²SCAN single point (10 atoms, 512 k-points): 38 s on 4 vCPUs (AMD EPYC).", "Together these used 13 vCPU-minutes."]}}